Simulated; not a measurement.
{"formula": "CrFe4Co", "space_group": "P4/mmm", "property": "electric field gradients and quadrupole couplings", "method": {"name": "r²SCAN", "program": "dft", "known_error": "In our tests on 74 crystals, none a known magnet or with a U, 83 quadrupole couplings lay typically 10% from the measured ones, but small ones can be far off, and in four salts with nearly degenerate d orbitals Fe's Mössbauer splittings were mostly 1.6 to 3 times too large."}, "notes": ["The gradients are for atoms at rest. Vzz is the tensor's principal value of largest size. A coupling is the size of eQVzz/h, for the isotope's tabulated quadrupole moment Q (Stone, IAEA, INDC(NDS)-0833, 2021). A site's number counts its element's sites in the structure's order.", "The gradients are those of the magnetic state, whose order, uneven filling of the orbitals or slight distortion can give a site a gradient or an asymmetry that the structure's symmetry forbids. Where it makes a site's atoms differ, the largest is given. An NQR line leaves out the hyperfine field of that order, which would split it.", "The remaining notes are on the crystal's structure and ground state.", "r²SCAN puts the magnetic metals Cr, Fe and Co too low in energy beside many of their compounds, so one that has been made can seem unstable, most of all where that element is among its competing phases.", "r²SCAN can give a metal moments that are too large, or that the real one lacks, and can choose the wrong order."], "caution": "Some of these results are doubtful; see the notes after them.", "structure": {"cell": {"a": 2.843, "c": 8.655}, "sites": [["Cr", "1a", 0, 0, 0], ["Fe", "2g", 0, 0, 0.3378], ["Fe", "2h", 0.5, 0.5, 0.1679], ["Co", "1d", 0.5, 0.5, 0.5]], "relaxed_in": "r²SCAN", "starting_structure": "a calculated one from the Alexandria database"}, "values": {"sites": {"Cr": {"Vzz_1e21_V_per_m2": 3.41, "asymmetry": 0.0, "isotope": "53Cr", "quadrupole_coupling_size_MHz": 12.4, "highest_NQR_line_MHz": 6.18}, "Fe1": {"Vzz_1e21_V_per_m2": 0.2, "asymmetry": 0.0}, "Fe2": {"Vzz_1e21_V_per_m2": -0.74, "asymmetry": 0.0}, "Co": {"Vzz_1e21_V_per_m2": -0.02}}}, "ground_state": {"method": "r²SCAN", "program": "dft", "energy_above_hull_meV_per_atom": 114, "magnetic_order": "ferrimagnetic"}, "notes_on_the_results": {"notes": ["At Co, a coarser mesh of k-points changes the gradient by 55%.", "By Löwdin's projections, Co's d orbitals hold 7.76 electrons, and dxy + dx²−y² − (dxz + dyz)/2 − dz² is −0.01, with z along the axis of Vzz. These counts move charge from anions to cations, so they compare only between sites with like neighbours, and to about 0.03 electron. A positive imbalance makes Vzz more positive, but uneven p orbitals, which aren't counted, often outweigh it.", "At Cr, Fe1 and Fe2, a coarser mesh of k-points may change the gradient by up to a quarter, or by 0.04 × 10²¹ V/m² where it is small.", "At Co the asymmetry comes out as 0.00, with Vzz along c, and 59Co's coupling and highest NQR line as 0.193 and 0.041 MHz. Only Vzz is given as a value, and it shows only that the gradient is near zero, since in a metal so small a one may be mostly the k-mesh's noise."]}, "run_times": {"this_property": ["r²SCAN single point with electric field gradients, 2 runs (6 atoms, spin-polarised): 35 s (2,560 k-points) and 54 s (5,600 k-points) on 16 vCPUs (AMD EPYC).", "r²SCAN single point (6 atoms, 1,152 k-points, spin-polarised): 70 s on 4 vCPUs (AMD EPYC).", "Together these used 28 vCPU-minutes."]}}